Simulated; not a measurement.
{"step": "HCl* → Cl* + H*", "covered_by": "Cl*, 6 in the cell, or 5.6 a nm²", "face": "RuAl(100)", "about": "Part of a network of reactions for the thermal atomic layer deposition of RuAl on itself. The slab was cut from the crystal at rev-vdW-DF2's lattice (a = 2.993 Å), and is 8.8 Å thick, with its lowest 57% of atoms held and Al outermost. In rev-vdW-DF2 it had the lowest surface energy of 8 endings of 5 low-index faces that aren't polar, each in its smallest cell, at chemical potentials midway between those of the film's equilibria with its two neighbouring solids. In rev-vdW-DF2's tests of this slab with Cl, CO and an adatom, a finer k-mesh than the energies' moved an energy of adsorption by up to 0.02 eV (0.9%), a wider cell (where the site was the same) by 0.02 eV (0.9%), and more held layers by 0.02 eV (1.2%), where the percentages are of those energies' mean size.", "method": "Plane-wave PAW DFT in our DFT code. rev-vdW-DF2 made the structures and vibrations, from starts that learned potentials proposed, and r²SCAN+rVV10, optB88-vdW and RPBE are single points on those structures. optB88-vdW is close kin to rev-vdW-DF2, so their agreement shows little. RPBE has no dispersion, so it binds large fragments too weakly, to the slab and to each other. A star marks what is adsorbed. Energies are electronic, with no zero-point energy unless they say so. PET-MAD ran with D3 dispersion. The slab is Al48Ru36, with its lowest 48 atoms held, in a cell of 1.07 nm² by 25 Å, with a dipole correction. Its k-mesh is 2×2 shifted for structures and 3×3 for energies, which are extrapolated from a Gaussian smearing of 0.2 eV. Each energy had a search for lower electronic states. rev-vdW-DF2's also tested for a magnet, and the other methods have spin only where it found one. In a bond or a structure the slab's atoms are marked (s) and the layer's (l), and z is from the slab's highest atom under the layer alone. Atoms count as bonded within 1.22 times the sum of their covalent radii plus 0.1 Å, and hollows of different stacking aren't told apart. Wavenumbers are with the slab held still, so by the reduced mass the stretch of a bond to one of its atoms is too low, by up to about half where that atom is much the lighter. The layer is held still too, so the stretch of a heavy atom's bond to one of its light atoms can be several times too low. The layer's copies are spectators, and whatever the equation names is added to them. Every structure has that same count, which stay whole on the slab but are arranged anew, and its energy is taken against the layer alone, as its own search arranged it, which needn't be the lowest way. What is added can squeeze the spectators into the rest of a small cell, which can cost more than on a wide face at this coverage. Only a metal atom that is added, bare or in a complex, may bond to spectators, and not if one of its ligands is their like. Any other bond to one counts as another species, and so as another step. Whether such a layer would form, or last at a process's temperature, isn't tested here. Each reactant and product is at its lowest found, in a cell of its own with the whole layer.", "the_layer_alone_in_rev-vdW-DF2": {"copies_by_their_bonds": {"Cl to 1 Al": 3, "Cl to 2 Al": 3}}, "search": "The learned potential PET-MAD began 18 scans and 40 guesses with the bonds half made, tried tops in 64 further arrangements of the spectators, and refined the lowest. DFT tried 3 of its lowest paths, and a lower one may exist. Moves between sites, of the spectators too, are taken to be faster than the step.", "known_errors": ["Against 15 barriers of small molecules on Ru, Rh, Ir and NiAl, derived from measurements (three are those of functionals that match molecular beams, one of them RPBE), the mean absolute error was 0.41 eV (46% of the mean size) in rev-vdW-DF2, 0.50 (55%) in r²SCAN+rVV10, 0.35 (39%) in optB88-vdW and 0.16 (18%) in RPBE. On average rev-vdW-DF2 put the 7 from the gas 0.56 eV (77%) too low, the 5 splittings on the surface 0.29 eV (31%) too low and the 3 recombinations 0.28 eV (22%) too high. In rev-vdW-DF2, 29 differences between them of over 0.2 eV (0.87 on average) were 58% off, and 86% had the right sign. So rev-vdW-DF2 missed our pass mark (0.2 eV and 25%, with differences under 50% off and 85% right in sign). RPBE met it. Trends between faces are barely tested. No measured case had a halogen, a precursor or a large ligand, or was on Mo or a silicide.", "That check is of clean faces. Among spectators only two values were checked, water's binding among O on Ru and CO's barrier to burning among O on Rh (with 0.44 of a layer, against the measured 0.5), and the mean absolute error was 0.18 eV (20% of the mean size) in rev-vdW-DF2, 0.33 (37%) in r²SCAN+rVV10, 0.18 (21%) in optB88-vdW and 0.27 (30%) in RPBE. These are too few for a pass.", "A lower arrangement may exist. A fragment that is no step's reactant has seldom had such a start.", "Of 161 random states and tops on covered faces, a search twice as long from another seed found one lower by over 0.1 eV for 29 (18%), by 1.12 eV at most, and only a higher one for 25. It found one for 1 of the 2 that had none.", "In 14 random cases with no spin in the narrower cells, VASP's r²SCAN+rVV10 gave the saddles' heights over their two ends within 0.008 eV of this program's on average (1.0% of their mean size), and 0.04 eV at worst."], "outcome": "The top is a saddle that was converged on DFT's forces, with a negative curvature along its mode. DFT relaxations from its two sides gave the structures before and after it. Those could stop at 0.05 eV/Å, so either may be a shelf and no true minimum.", "top_above_the_reactants_eV": {"covered": {"rev-vdW-DF2": 0.4, "r²SCAN+rVV10": 0.42, "optB88-vdW": 0.41, "RPBE": 0.42, "range": "0.02 eV, 5% of their mean size (0.02 eV without RPBE)"}, "clean": {"rev-vdW-DF2": 0.15, "r²SCAN+rVV10": 0.15, "optB88-vdW": 0.14, "RPBE": 0.08}}, "top_above_the_free_molecule_eV": {"covered": {"rev-vdW-DF2": -0.37, "r²SCAN+rVV10": -0.43, "optB88-vdW": -0.38, "RPBE": 0.16, "range": "0.59 eV, 176% of their mean size (0.06 eV without RPBE)", "signs": "differ, but only by RPBE's"}, "clean": {"rev-vdW-DF2": -0.14, "r²SCAN+rVV10": -0.15, "optB88-vdW": -0.18, "RPBE": 0.03}}, "top_above_the_products_eV": {"covered": {"rev-vdW-DF2": 1.41, "r²SCAN+rVV10": 1.54, "optB88-vdW": 1.45, "RPBE": 1.35, "range": "0.19 eV, 13% of their mean size (0.13 eV without RPBE)"}, "clean": {"rev-vdW-DF2": 1.98, "r²SCAN+rVV10": 1.88, "optB88-vdW": 2.11, "RPBE": 1.9}}, "reaction_energy_eV": {"covered": {"rev-vdW-DF2": -1.01, "r²SCAN+rVV10": -1.12, "optB88-vdW": -1.04, "RPBE": -0.93, "range": "0.19 eV, 19% of their mean size (0.11 eV without RPBE)", "signs": "agree"}, "clean": {"rev-vdW-DF2": -1.83, "r²SCAN+rVV10": -1.73, "optB88-vdW": -1.97, "RPBE": -1.82}}, "rise_of_the_top_from_the_clean_face_eV": {"rev-vdW-DF2": -0.23, "r²SCAN+rVV10": -0.28, "optB88-vdW": -0.2, "RPBE": 0.13, "range": "0.41 eV, 195% of their mean size (0.08 eV without RPBE)", "signs": "differ, but only by RPBE's"}, "rates": {"about": "By transition-state theory, at kT/h over the highest in free energy of the top and the two sides, with no tunnelling, diffusion or count of equivalent paths. Where two fragments meet, a constant is per site, and is to be multiplied by both coverages. The adsorbate's atoms vibrate harmonically on a rigid slab, with imaginary modes and those under 50 cm⁻¹ raised to that, which understates the entropy of what is loosely bound. They leave out the layer's own vibrations and the entropy of its arrangements.", "°C": [200, 300, 400], "forward": {"rev-vdW-DF2_zero_point_change_to_the_top_eV": -0.06, "rev-vdW-DF2_prefactor_over_the_top_at_300_°C_per_s": "1.0e+13", "log10_rate_constant_per_s": {"rev-vdW-DF2": [9.3, 10.0, 10.5], "r²SCAN+rVV10": [9.1, 9.9, 10.4], "optB88-vdW": [9.2, 9.9, 10.4], "RPBE": [9.1, 9.9, 10.4], "range": [0.2, 0.1, 0.1], "range_without_RPBE": [0.2, 0.1, 0.1]}}, "backward": {"rev-vdW-DF2_zero_point_change_to_the_top_eV": -0.05, "rev-vdW-DF2_prefactor_over_the_top_at_300_°C_per_s": "6.2e+12", "log10_rate_constant_per_s": {"rev-vdW-DF2": [-1.7, 0.9, 2.7], "r²SCAN+rVV10": [-3.1, -0.3, 1.7], "optB88-vdW": [-2.2, 0.5, 2.3], "RPBE": [-1.1, 1.4, 3.1], "range": [2.0, 1.7, 1.4], "range_without_RPBE": [1.4, 1.2, 1.0]}}, "from_the_gas": {"about": "Of an ideal gas that is trapped at every collision, and then either leaves or takes this step, on 15 sites a nm². It assumes a free way to where the path begins, which may be a ready hole in the layer, so the real chance may be orders of magnitude lower.", "collisions_per_site_and_s_at_10_Pa": [13000.0, 12000.0, 11000.0], "log10_chance_per_collision_if_the_way_in_is_free": {"rev-vdW-DF2": [0.0, 0.0, -0.1], "r²SCAN+rVV10": [0.0, 0.0, 0.0], "optB88-vdW": [0.0, 0.0, -0.1], "RPBE": [-3.9, -3.5, -3.3], "range": [3.9, 3.5, 3.3], "range_without_RPBE": [0.0, 0.0, 0.1]}}}, "in_rev-vdW-DF2": {"apart": {"HCl*": "Cl to 1 Al", "Cl*": "Cl to 1 Al", "H*": "H to 1 Ru"}, "along_the_path": {"before": {"eV_against_the_top_on_the_structures_mesh": -0.32, "parting_Cl1–H2_Å": 1.39, "bonded": "Cl to 1 Al"}, "top": {"eV_against_the_top_on_the_structures_mesh": 0.0, "parting_Cl1–H2_Å": 1.42, "bonded": "Cl to 1 Al"}, "after": {"eV_against_the_top_on_the_structures_mesh": -1.36, "parting_Cl1–H2_Å": 2.72, "bonded": "Cl to 1 Al; H to 1 Ru"}}, "at_the_top": {"bonds_to_the_slab_Å": {"Cl1–Al(s)": [2.46]}, "own_bonds_Å": {"Cl1–H2": 1.42}, "bader_charge_e": -0.24, "bader_charges_e": {"Cl1": -0.45, "H2": 0.21}, "work_function_eV": {"the_layer_alone": 5.76, "with_it": 5.68}, "wavenumbers_cm-1": "331i 74 101 319 498 1441", "to_the_nearest_spectators_Å": ["H2–Cl(l) 2.97", "Cl1–Cl(l) 3.65", "Cl1–Cl(l) 4.06"], "structure_Å": "Cl1 0.00 0.00 2.20; H2 -0.22 1.02 1.24; Al(s) 0.16 -0.72 -0.14; Cl(l) -0.70 3.82 2.13; Cl(l) 2.88 -2.25 2.10; Cl(l) -0.33 -4.02 1.83"}}, "notes": ["HCl* is bound differently on the clean face (no bond to the slab), so the two faces' values are of unlike states.", "The clean face's top is no saddle."], "doubts": ["The barrier to getting through the layer from the gas has no estimate here, and may be what limits this step.", "Some of these results are doubtful; see the notes after them."], "notes_on_the_results": {"doubts": ["In rev-vdW-DF2 1 of 3 starts of HCl* didn't stay as they were. The lowest of those bonded to a spectator, or changed or pushed off one, 0.11 eV below the given state, which may be short-lived."]}, "run_times": ["a search for a fragment's layers with the learned potential PET-MAD (104 atoms): 2,814 s on 16 vCPUs (AMD EPYC).", "anneals by molecular dynamics, and relaxations with a learned potential, and not DFT (90 atoms): 114 s on one shared H100.", "relaxations with a learned potential, and not DFT (90 atoms): 2 s on one shared H100.", "rev-vdW-DF2 relaxation of a slab in our DFT code, 5 runs (90 atoms): 46 to 66 s each on 16 vCPUs (AMD EPYC).", "rev-vdW-DF2 single point on a slab in our DFT code, with a search for lower electronic states, 3 runs (90 to 92 atoms): 25 to 392 s each on 16 vCPUs (AMD EPYC, Intel Xeon).", "a search for a fragment's poses with the learned potential PET-MAD (86 atoms): 127 s on 16 vCPUs (AMD EPYC).", "a search for a step's saddles with the learned potential PET-MAD, 2 runs (86 to 92 atoms): 1,347 to 1,517 s each on 16 vCPUs (AMD EPYC).", "a search for a fragment's poses among spectators with the learned potential PET-MAD (92 atoms): 245 s on 16 vCPUs (AMD EPYC).", "rev-vdW-DF2 search for a saddle and its ends in our DFT code, with the learned potential PET-MAD choosing the steps (92 atoms): 1,176 s on 16 vCPUs (Intel Xeon).", "r²SCAN+rVV10 single point on a slab in our DFT code, with a search for lower electronic states, 2 runs (90 to 92 atoms): 151 to 163 s each on 16 vCPUs (AMD EPYC).", "optB88-vdW single point on a slab in our DFT code, with a search for lower electronic states, 2 runs (90 to 92 atoms): 56 to 72 s each on 16 vCPUs (AMD EPYC).", "RPBE single point on a slab in our DFT code, with a search for lower electronic states, 2 runs (90 to 92 atoms): 33 to 41 s each on 16 vCPUs (AMD EPYC).", "rev-vdW-DF2 force constants of an adsorbate by finite differences in our DFT code (92 atoms): 251 s on 16 vCPUs (AMD EPYC)."]}